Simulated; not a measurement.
{"series": "Responses to fields and strains: ZrO2 with 2 X on cation sites, in a cell of 32 formula units, stress-free", "what_changes": "the element X", "about": "These values are gathered from the members' own records, and the series may have further members that aren't given here. A pair of members is compared in the methods that have both. The methods disagree on it if two put it in opposite orders, each by more than any stated margin, and it's otherwise too close to tell if one is within that margin. Signs are counted likewise. A percentage is null where the mean size is within the margin. Agreement between methods doesn't show that they're right.", "quantities": [{"quantity": "the polar phase's mean static permittivity", "methods_and_checks": ["DFT, for one domain at 0 K, from structures that the learned potential PET-MAD proposed. Each functional has its own relaxations. Against measurements, the static permittivity of stress-free cells in r²SCAN+rVV10 had errors of −31 to +145% (8 values) in HfO2 and its alloys and −11 to +27% (6 values) in ZrO2 and its alloys."], "members": [{"member": "Si", "note": "In r²SCAN and HSE06 the polar cell lies 26 to 27% of the way from the pure phase to the tetragonal phase, so its piezoelectric constants can be far from an undistorted one's.", "r²SCAN+rVV10": 26.8, "r²SCAN": 27.8, "PBEsol": 27.9, "LDA": 26.4, "HSE06": 26.8}, {"member": "Ge", "r²SCAN+rVV10": 27.0, "r²SCAN": 28.1, "PBEsol": 28.0, "LDA": 25.9, "HSE06": 27.1}, {"member": "Ce", "r²SCAN+rVV10": 26.3, "r²SCAN": 27.2, "PBEsol": 27.8, "LDA": 26.0, "HSE06": 26.1}, {"member": "Ti", "r²SCAN+rVV10": 27.7, "r²SCAN": 28.4, "PBEsol": 29.0, "LDA": 26.5, "HSE06": 27.0}, {"member": "Sn", "r²SCAN+rVV10": 25.0, "r²SCAN": 26.0, "PBEsol": 26.2, "LDA": 24.3, "HSE06": 24.8}, {"member": "C", "r²SCAN+rVV10": 23.6, "r²SCAN": 24.4, "PBEsol": 24.8, "LDA": 23.2, "HSE06": 23.6}, {"member": "Te", "r²SCAN+rVV10": 25.7, "r²SCAN": 26.5, "PBEsol": 27.4, "LDA": 25.6, "HSE06": 25.2}], "agreement": {"margin": 0.3, "all methods": {"on_each_member's_sign": {"agree": 7, "disagree": 0}, "on_each_pair's_order": {"agree": 15, "disagree": 0, "too_close_to_tell": 6}}, "r²SCAN against r²SCAN+rVV10": {"on_each_member's_sign": {"agree": 7, "disagree": 0}, "on_each_pair's_order": {"agree": 19, "disagree": 0, "too_close_to_tell": 2}, "mean_difference": 0.9, "mean_absolute_difference_as_percent_of_the_mean_size": 3.5, "mean_absolute_difference_in_changes_between_members_as_percent_of_their_mean_size": 10.3}, "PBEsol against r²SCAN+rVV10": {"on_each_member's_sign": {"agree": 7, "disagree": 0}, "on_each_pair's_order": {"agree": 18, "disagree": 0, "too_close_to_tell": 3}, "mean_difference": 1.29, "mean_absolute_difference_as_percent_of_the_mean_size": 4.9, "mean_absolute_difference_in_changes_between_members_as_percent_of_their_mean_size": 17.2}, "LDA against r²SCAN+rVV10": {"on_each_member's_sign": {"agree": 7, "disagree": 0}, "on_each_pair's_order": {"agree": 17, "disagree": 0, "too_close_to_tell": 4}, "mean_difference": -0.6, "mean_absolute_difference_as_percent_of_the_mean_size": 2.3, "mean_absolute_difference_in_changes_between_members_as_percent_of_their_mean_size": 29.9}, "HSE06 against r²SCAN+rVV10": {"on_each_member's_sign": {"agree": 7, "disagree": 0}, "on_each_pair's_order": {"agree": 18, "disagree": 0, "too_close_to_tell": 3}, "mean_difference": -0.214, "mean_absolute_difference_as_percent_of_the_mean_size": 0.9, "mean_absolute_difference_in_changes_between_members_as_percent_of_their_mean_size": 20.7}}}, {"quantity": "the polar phase's e33, in C/m²", "methods_and_checks": ["DFT, for one domain at 0 K, from structures that the learned potential PET-MAD proposed. Each functional has its own relaxations. Signs are for an axis along the polarisation, as counted from the fluorite structure. This quantity wasn't checked against measurements in HfO2 or ZrO2."], "members": [{"member": "Si", "note": "In r²SCAN and HSE06 the polar cell lies 26 to 27% of the way from the pure phase to the tetragonal phase, so its piezoelectric constants can be far from an undistorted one's.", "r²SCAN+rVV10": -1.63, "r²SCAN": -1.6, "PBEsol": -1.58, "LDA": -1.65, "HSE06": -1.73}, {"member": "Ge", "r²SCAN+rVV10": -1.89, "r²SCAN": -1.75, "PBEsol": -1.76, "LDA": -1.94, "HSE06": -1.72}, {"member": "Ce", "r²SCAN+rVV10": -1.78, "r²SCAN": -1.57, "PBEsol": -1.66, "LDA": -1.9, "HSE06": -1.48}, {"member": "Ti", "r²SCAN+rVV10": -2.12, "r²SCAN": -1.96, "PBEsol": -1.93, "LDA": -1.92, "HSE06": -1.69}, {"member": "Sn", "r²SCAN+rVV10": -2.04, "r²SCAN": -2.02, "PBEsol": -1.87, "LDA": -1.97, "HSE06": -1.89}, {"member": "C", "r²SCAN+rVV10": -0.86, "r²SCAN": -0.75, "PBEsol": -0.8, "LDA": -0.95, "HSE06": -0.71}, {"member": "Te", "r²SCAN+rVV10": -1.17, "r²SCAN": -1.02, "PBEsol": -1.17, "LDA": -1.38, "HSE06": -0.99}], "agreement": {"margin": 0.015, "all methods": {"on_each_member's_sign": {"agree": 7, "disagree": 0}, "on_each_pair's_order": {"agree": 16, "disagree": 4, "too_close_to_tell": 1}}, "r²SCAN against r²SCAN+rVV10": {"on_each_member's_sign": {"agree": 7, "disagree": 0}, "on_each_pair's_order": {"agree": 19, "disagree": 2}, "mean_difference": 0.117, "mean_absolute_difference_as_percent_of_the_mean_size": 7.1, "mean_absolute_difference_in_changes_between_members_as_percent_of_their_mean_size": 15.1}, "PBEsol against r²SCAN+rVV10": {"on_each_member's_sign": {"agree": 7, "disagree": 0}, "on_each_pair's_order": {"agree": 21, "disagree": 0}, "mean_difference": 0.103, "mean_absolute_difference_as_percent_of_the_mean_size": 6.3, "mean_absolute_difference_in_changes_between_members_as_percent_of_their_mean_size": 15.2}, "LDA against r²SCAN+rVV10": {"on_each_member's_sign": {"agree": 7, "disagree": 0}, "on_each_pair's_order": {"agree": 19, "disagree": 2}, "mean_difference": -0.0314, "mean_absolute_difference_as_percent_of_the_mean_size": 6.6, "mean_absolute_difference_in_changes_between_members_as_percent_of_their_mean_size": 29.1}, "HSE06 against r²SCAN+rVV10": {"on_each_member's_sign": {"agree": 7, "disagree": 0}, "on_each_pair's_order": {"agree": 16, "disagree": 4, "too_close_to_tell": 1}, "mean_difference": 0.183, "mean_absolute_difference_as_percent_of_the_mean_size": 12.9, "mean_absolute_difference_in_changes_between_members_as_percent_of_their_mean_size": 33.2}}}, {"quantity": "the polar phase's d33 with its plane clamped, in pm/V", "methods_and_checks": ["DFT, for one domain at 0 K, from structures that the learned potential PET-MAD proposed. Each functional has its own relaxations. Signs are for an axis along the polarisation, as counted from the fluorite structure. This quantity wasn't checked against measurements in HfO2 or ZrO2."], "members": [{"member": "Si", "note": "In r²SCAN and HSE06 the polar cell lies 26 to 27% of the way from the pure phase to the tetragonal phase, so its piezoelectric constants can be far from an undistorted one's. The polar phase's softest strain has a modulus of 32 GPa in r²SCAN+rVV10, 18 GPa in r²SCAN, 30 GPa in PBEsol, 38 GPa in LDA and 4 GPa in HSE06, so the constants d that involve it are uncertain.", "r²SCAN+rVV10": -4.56, "r²SCAN": -4.85, "PBEsol": -4.53, "LDA": -4.39, "HSE06": -9.09}, {"member": "Ge", "r²SCAN+rVV10": -4.96, "r²SCAN": -4.59, "PBEsol": -4.78, "LDA": -5.09, "HSE06": -4.4}, {"member": "Ce", "r²SCAN+rVV10": -4.87, "r²SCAN": -4.22, "PBEsol": -4.66, "LDA": -5.19, "HSE06": -3.79}, {"member": "Ti", "r²SCAN+rVV10": -5.95, "r²SCAN": -5.51, "PBEsol": -5.55, "LDA": -5.22, "HSE06": -4.47}, {"member": "Sn", "r²SCAN+rVV10": -5.62, "r²SCAN": -5.58, "PBEsol": -5.3, "LDA": -5.35, "HSE06": -5.0}, {"member": "C", "r²SCAN+rVV10": -2.38, "r²SCAN": -2.1, "PBEsol": -2.28, "LDA": -2.59, "HSE06": -1.95}, {"member": "Te", "r²SCAN+rVV10": -3.27, "r²SCAN": -2.84, "PBEsol": -3.36, "LDA": -3.82, "HSE06": -2.66}], "agreement": {"margin": 0.05, "all methods": {"on_each_member's_sign": {"agree": 7, "disagree": 0}, "on_each_pair's_order": {"agree": 14, "disagree": 6, "too_close_to_tell": 1}}, "r²SCAN against r²SCAN+rVV10": {"on_each_member's_sign": {"agree": 7, "disagree": 0}, "on_each_pair's_order": {"agree": 18, "disagree": 3}, "mean_difference": 0.274, "mean_absolute_difference_as_percent_of_the_mean_size": 7.9, "mean_absolute_difference_in_changes_between_members_as_percent_of_their_mean_size": 23.8}, "PBEsol against r²SCAN+rVV10": {"on_each_member's_sign": {"agree": 7, "disagree": 0}, "on_each_pair's_order": {"agree": 21, "disagree": 0}, "mean_difference": 0.164, "mean_absolute_difference_as_percent_of_the_mean_size": 4.2, "mean_absolute_difference_in_changes_between_members_as_percent_of_their_mean_size": 13.7}, "LDA against r²SCAN+rVV10": {"on_each_member's_sign": {"agree": 7, "disagree": 0}, "on_each_pair's_order": {"agree": 18, "disagree": 2, "too_close_to_tell": 1}, "mean_difference": -0.00571, "mean_absolute_difference_as_percent_of_the_mean_size": 7.5, "mean_absolute_difference_in_changes_between_members_as_percent_of_their_mean_size": 34.2}, "HSE06 against r²SCAN+rVV10": {"on_each_member's_sign": {"agree": 7, "disagree": 0}, "on_each_pair's_order": {"agree": 16, "disagree": 5}, "mean_difference": 0.0357, "mean_absolute_difference_as_percent_of_the_mean_size": 29.5, "mean_absolute_difference_in_changes_between_members_as_percent_of_their_mean_size": 122.6}}}, {"quantity": "the tetragonal phase's mean static permittivity", "methods_and_checks": ["DFT, for one domain at 0 K, from structures that the learned potential PET-MAD proposed. Each functional has its own relaxations. Against measurements, the static permittivity of stress-free cells in r²SCAN+rVV10 had errors of −31 to +145% (8 values) in HfO2 and its alloys and −11 to +27% (6 values) in ZrO2 and its alloys."], "members": [{"member": "Si", "note": "In r²SCAN and HSE06 the tetragonal cell has distorted with the cell's own period, and only 73% of the Hf and Zr that could have eight bonds keep them. That can halve its permittivity. The other methods are in a less distorted form.", "r²SCAN+rVV10": 41.5, "r²SCAN": 48.2, "PBEsol": 45.1, "LDA": 34.1, "HSE06": 49.6}, {"member": "Ge", "r²SCAN+rVV10": 39.3, "r²SCAN": 44.5, "PBEsol": 41.4, "LDA": 33.5, "HSE06": 43.3}, {"member": "Ce", "r²SCAN+rVV10": 47.3, "r²SCAN": 55.5, "PBEsol": 49.5, "LDA": 38.8, "HSE06": 51.6}, {"member": "Ti", "note": "Its own record lists a doubt. In r²SCAN+rVV10 the tetragonal cell would deform if it were wholly free, so its permittivity is only that of a held cell. The other methods weren't tested for that.", "PBEsol": 55.2, "LDA": 42.8, "HSE06": 52.4}, {"member": "Sn", "r²SCAN+rVV10": 52.2, "r²SCAN": 61.2, "PBEsol": 59.3, "LDA": 47.4, "HSE06": 59.0}, {"member": "C", "note": "In every method the tetragonal cell has distorted with the cell's own period, and only 30 to 43% of the Hf and Zr that could have eight bonds keep them. That can halve its permittivity.", "r²SCAN+rVV10": 30.2, "r²SCAN": 30.1, "PBEsol": 30.1, "LDA": 29.1, "HSE06": 28.4}, {"member": "Te", "note": "In HSE06 the tetragonal cell has distorted with the cell's own period, and only 50% of the Hf and Zr that could have eight bonds keep them. That can halve its permittivity. The other methods are in a less distorted form.", "r²SCAN+rVV10": 55.2, "r²SCAN": 63.7, "PBEsol": 55.7, "LDA": 46.0, "HSE06": 49.1}]}, {"quantity": "the monoclinic phase's mean static permittivity", "methods_and_checks": ["DFT, for one domain at 0 K, from structures that the learned potential PET-MAD proposed. Each functional has its own relaxations. Against measurements, the static permittivity of stress-free cells in r²SCAN+rVV10 had errors of −31 to +145% (8 values) in HfO2 and its alloys and −11 to +27% (6 values) in ZrO2 and its alloys."], "members": [{"member": "Si", "r²SCAN+rVV10": 18.7, "r²SCAN": 19.1, "PBEsol": 19.5, "LDA": 18.5, "HSE06": 18.4}, {"member": "Ge", "r²SCAN+rVV10": 19.7, "r²SCAN": 20.3, "PBEsol": 20.5, "LDA": 19.4, "HSE06": 19.2}, {"member": "Ce", "r²SCAN+rVV10": 20.7, "r²SCAN": 20.9, "PBEsol": 21.5, "LDA": 20.3, "HSE06": 20.0}, {"member": "Ti", "r²SCAN+rVV10": 21.1, "r²SCAN": 21.4, "PBEsol": 21.8, "LDA": 20.6, "HSE06": 20.8}, {"member": "Sn", "r²SCAN+rVV10": 19.5, "r²SCAN": 20.0, "PBEsol": 20.4, "LDA": 19.2, "HSE06": 19.3}, {"member": "C", "r²SCAN+rVV10": 18.4, "r²SCAN": 18.9, "PBEsol": 19.3, "LDA": 18.1, "HSE06": 18.2}, {"member": "Te", "r²SCAN+rVV10": 20.7, "r²SCAN": 21.0, "PBEsol": 21.9, "LDA": 20.7, "HSE06": 20.0}], "agreement": {"margin": 0.2, "all methods": {"on_each_member's_sign": {"agree": 7, "disagree": 0}, "on_each_pair's_order": {"agree": 17, "disagree": 0, "too_close_to_tell": 4}}, "r²SCAN against r²SCAN+rVV10": {"on_each_member's_sign": {"agree": 7, "disagree": 0}, "on_each_pair's_order": {"agree": 18, "disagree": 0, "too_close_to_tell": 3}, "mean_difference": 0.4, "mean_absolute_difference_as_percent_of_the_mean_size": 2.0, "mean_absolute_difference_in_changes_between_members_as_percent_of_their_mean_size": 13.5}, "PBEsol against r²SCAN+rVV10": {"on_each_member's_sign": {"agree": 7, "disagree": 0}, "on_each_pair's_order": {"agree": 17, "disagree": 0, "too_close_to_tell": 4}, "mean_difference": 0.871, "mean_absolute_difference_as_percent_of_the_mean_size": 4.4, "mean_absolute_difference_in_changes_between_members_as_percent_of_their_mean_size": 13.5}, "LDA against r²SCAN+rVV10": {"on_each_member's_sign": {"agree": 7, "disagree": 0}, "on_each_pair's_order": {"agree": 18, "disagree": 0, "too_close_to_tell": 3}, "mean_difference": -0.286, "mean_absolute_difference_as_percent_of_the_mean_size": 1.4, "mean_absolute_difference_in_changes_between_members_as_percent_of_their_mean_size": 14.3}, "HSE06 against r²SCAN+rVV10": {"on_each_member's_sign": {"agree": 7, "disagree": 0}, "on_each_pair's_order": {"agree": 18, "disagree": 0, "too_close_to_tell": 3}, "mean_difference": -0.414, "mean_absolute_difference_as_percent_of_the_mean_size": 2.1, "mean_absolute_difference_in_changes_between_members_as_percent_of_their_mean_size": 20.3}}}]}